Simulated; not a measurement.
{"formula": "WRh6Pt2", "space_group": "C2/m", "property": "orbital make-up of the electronic states", "method": {"name": "r²SCAN, with Löwdin's projections of the states", "program": "our DFT code", "known_error": "In our tests on 61 crystals, our DFT code and VASP agreed within 0.05 eV on a centre and 1 point on a share nine times in ten, but another choice of orbitals often changes a share by 10 to 60% of itself, and typically moves a centre by 0.1 eV, or by 0.3 for an early metal's d and 0.7 for a metal's p."}, "notes": ["Our DFT code projects the states on free atoms' orbitals, made orthogonal by Löwdin's method, and our own script averages over energy, so counts and shares are approximate.", "A shell's centre is the mean energy of the middle 80% of its filled states, over all its element's atoms, and its marks are the means around their 10% and 90% points. Its count includes its share of the bonds, so a formally empty shell has one too.", "Energies are from the Fermi level, and states are counted down to −12 eV, or −17 for W 5d. A shell may have gaps between its marks, so its centre is a mean and needn't be a level. Weight in a distant band can pull a mark far out, and the centre too.", "Densities of states are of both spins, and are converged to about 5%, except beside narrow peaks and in dips. Those at the Fermi level are averaged over about 0.1 eV, so beside a steep edge they take in its tail.", "The rest of the states lies in shells that aren't named, such as most elements' outer s, or in no orbital, as between the atoms. Most metals' empty p shells aren't projected on, so their neighbours' counts and shares take in part of that weight.", "These states are calculated without spin–orbit coupling, which would split Pt 5d and W 5d."], "structure": {"cell": {"a": 8.589, "b": 3.852, "c": 8.144, "beta": 108.09}, "sites": [["W", "2a", 0, 0, 0], ["Rh", "4i", 0.0007, 0, 0.3298], ["Rh", "4i", 0.3351, 0, 0.1106], ["Rh", "4i", 0.3384, 0, 0.449], ["Pt", "4i", 0.3357, 0, 0.7789]], "relaxed_in": "r²SCAN", "starting_structure": "a calculated one from the Alexandria database"}, "values": {"filled_shells": {"W 5d": {"electrons_per_atom": 4.7, "centre_eV": -3.55, "lower_mark_eV": -6.2, "upper_mark_eV": -0.9}, "Rh 4d": {"electrons_per_atom": 8.2, "centre_eV": -2.97, "lower_mark_eV": -5.7, "upper_mark_eV": -0.7}, "Pt 5d": {"electrons_per_atom": 8.8, "centre_eV": -4.1, "lower_mark_eV": -6.1, "upper_mark_eV": -1.1}}, "states_at_the_fermi_level_per_eV_per_atom": 0.97, "mean_states_per_eV_per_atom_in_ranges_from_the_fermi_level": {"−1.5 to 0 eV": 1.17, "−0.3 to 0 eV": 0.98, "0 to 0.3 eV": 1.0, "0 to 1.5 eV": 0.85}, "shares_at_the_fermi_level_percent": {"Rh 4d": 73, "Pt 5d": 17, "W 5d": 4, "the rest": 6}, "states_at_the_fermi_level_per_eV_per_atom_of_its_element": {"W 5d": 0.36, "Rh 4d": 1.05, "Pt 5d": 0.75}}, "ground_state": {"method": "r²SCAN", "program": "our DFT code", "energy_above_hull_meV_per_atom": 29, "magnetic_order": "none"}, "notes_on_the_results": {"notes": ["Within 1.5 eV of the Fermi level the density of states, per eV and atom and averaged over about 0.1 eV, is highest (1.37) at the lower end of that range. Within 1.5 eV of the Fermi level it is lowest (0.62) at the upper end of that range."]}, "run_times": {"this_property": ["Our DFT code, r²SCAN single point with density of states (9 atoms, 500 k-points, 3,249-point k-mesh for the density of states): 53 s on 16 vCPUs (AMD EPYC)."]}}